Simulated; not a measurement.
{"material": "amorphous B₄₆H₂₉C₁₅N₁₀ at 1.851 g/cm³", "nominal_atomic_percent": {"B": 46.0, "C": 15.0, "H": 29.0, "N": 10.0}, "how_its_cells_were_made": "Learned potentials (NEPs) cooled 6 melts of about 126 atoms (starting temperature 3000 to 3700 K) at 7 to 32 K/ps, at the stated density. Of several coolings of each, the amorphous one of lowest energy was annealed by the learned potential PET-MAD. The amorphous ones were 6 from NEP89. VASP, in r²SCAN+rVV10 without spin, then relaxed each glass's atoms at 0 K. Springs hindered gas molecules from forming while it was hot. The density is an input. So fast a quench leaves far more dangling bonds than a real film has, and the composition may really crystallise or unmix.", "cell": "Number 5 of 5. One cell's values scatter about the glass's.", "atoms_in_the_cell": {"B": 58, "C": 19, "H": 37, "N": 13}, "structure": {"method": "A learned potential's quench, last relaxed in r²SCAN+rVV10 by our DFT code.", "cubic_cell_side_angstrom": 9.879, "positions_angstrom": {"B": [[7.42, 4.22, 5.21], [1.57, 7.38, 7.27], [1.23, 0.93, 1.97], [3.84, 2.52, 4.8], [9.02, 4.6, 2.3], [5.62, 8.89, 8.53], [3.06, 6.93, 8.58], [7.31, 6.69, 8.44], [4.11, 8.21, 6.27], [2.85, 6.97, 5.81], [5.11, 4.77, 5.43], [6.66, 6.1, 6.95], [9.06, 2.14, 2.32], [7.01, 5.89, 1.8], [1.28, 5.83, 2.51], [4.93, 1.65, 1.32], [2.71, 4.96, 0.5], [8.21, 0.31, 7.23], [4.53, 8.24, 3.34], [1.33, 8.33, 2.48], [7.78, 5.05, 7.84], [4.11, 6.64, 7.02], [7.39, 2.53, 6.96], [1.23, 3.37, 1.98], [7.55, 6.82, 5.58], [5.34, 0.97, 6.26], [9.48, 9.5, 6.0], [6.55, 9.48, 7.01], [8.81, 9.39, 8.72], [7.07, 0.86, 2.32], [9.25, 6.3, 5.7], [5.59, 8.75, 5.68], [7.1, 0.05, 8.64], [8.8, 7.92, 6.21], [0.04, 0.29, 7.56], [2.82, 2.25, 0.53], [9.13, 9.54, 2.62], [3.18, 9.52, 7.06], [3.21, 9.61, 1.38], [1.38, 9.09, 6.94], [9.85, 6.91, 7.18], [4.09, 8.33, 8.0], [2.45, 8.65, 5.66], [2.81, 7.1, 4.15], [9.34, 5.23, 7.07], [9.04, 7.05, 2.76], [2.52, 6.02, 7.18], [9.0, 6.15, 8.5], [6.98, 8.42, 3.2], [2.33, 8.62, 8.35], [7.18, 7.77, 6.93], [6.94, 3.33, 1.75], [8.61, 7.82, 8.03], [6.96, 6.24, 4.16], [5.35, 0.41, 3.69], [5.34, 9.15, 1.31], [6.37, 7.06, 9.75], [3.15, 7.19, 1.46]], "C": [[0.04, 5.69, 9.66], [2.91, 3.6, 9.58], [5.1, 1.54, 4.7], [5.42, 3.13, 1.39], [5.22, 5.54, 6.78], [0.69, 1.67, 8.04], [4.03, 0.91, 7.11], [5.72, 8.85, 4.09], [6.26, 4.83, 4.34], [2.18, 7.04, 2.73], [7.97, 2.82, 5.48], [3.74, 1.0, 0.54], [7.3, 3.57, 8.2], [6.17, 8.65, 0.13], [3.03, 6.39, 0.19], [2.35, 2.02, 4.74], [4.14, 8.41, 1.88], [7.48, 6.98, 2.86], [7.96, 5.31, 6.18]], "H": [[5.95, 4.25, 3.49], [3.75, 3.67, 8.89], [5.95, 2.21, 4.48], [7.91, 3.16, 9.01], [2.03, 1.62, 5.71], [6.28, 3.59, 8.6], [6.15, 1.94, 6.81], [9.74, 0.21, 4.98], [1.53, 1.4, 8.69], [8.15, 1.6, 7.43], [4.16, 0.73, 9.44], [2.19, 1.19, 4.05], [7.23, 8.92, 0.29], [0.16, 4.27, 7.03], [1.64, 2.83, 4.52], [0.34, 6.49, 0.44], [1.88, 8.99, 9.38], [9.05, 2.88, 5.67], [3.14, 4.28, 5.54], [2.23, 4.87, 7.18], [5.02, 4.78, 7.55], [0.04, 5.99, 4.8], [7.8, 1.97, 4.82], [3.72, 1.78, 7.69], [4.83, 3.56, 2.22], [2.85, 4.49, 2.55], [0.01, 2.27, 8.65], [5.21, 6.66, 1.42], [4.14, 7.21, 4.02], [9.2, 9.8, 9.78], [9.5, 4.84, 0.31], [2.02, 3.55, 8.93], [0.94, 5.33, 9.16], [1.09, 2.32, 7.26], [2.32, 9.13, 4.55], [6.7, 1.08, 9.13], [5.13, 3.75, 0.54]], "N": [[7.65, 2.13, 2.12], [9.78, 0.92, 2.42], [5.92, 6.15, 0.89], [9.75, 5.8, 2.6], [9.8, 8.28, 2.67], [7.73, 9.57, 2.74], [9.75, 3.38, 2.35], [1.84, 2.18, 1.56], [1.92, 9.56, 1.96], [3.99, 3.9, 5.14], [7.66, 4.59, 1.85], [5.62, 0.61, 2.13], [2.01, 4.63, 1.98]]}}, "density": {"method": "It's an input.", "g_per_cm3": 1.85}, "pressure": {"method": "The static pressure at that density, in r²SCAN+rVV10 by our DFT code.", "known_error": "It was within 1.5 GPa of VASP's in 19 films. It depends on the quench, and isn't a prediction of a deposited film's stress.", "gpa": 4.2}, "thermal_conductivity": {"method": "Calculated by the harmonic theory of Allen and Feldman, in r²SCAN+rVV10 without spin, by our plane-wave PAW DFT code. That relaxed the cell's atoms again at its volume, to 0.003 eV/Å, and found its force constants by perturbation theory, at 500 eV and the k-point (¼, ¼, ¼). They were interpolated to 4×4×4 wavevectors, with the long-ranged forces of the Born charges. A mode's diffusivity sums its couplings to the others by the heat flux, and we gave that sum's delta function a Gaussian's standard deviation of 2.1 meV, which is four spacings of the lower half of the modes. The modes have Bose–Einstein statistics, and the structure is frozen at every temperature. Anharmonicity, the long free paths of sound waves, any electrons' heat and a film's interfaces are left out.", "known_error": "It failed its check, and can read far too low. For 17 films of silicon nitride, silicon and carbon at room temperature, it gave a median 0.7 of the measured value, and 0.4 to 1.0 for eight in ten. It told them apart no better than one constant does. Hydrogenated silicon came out at a third of the measured value, and a bulk diamond-like carbon at under a tenth. Three carbon films read 0.8 to 1.5 at room temperature, and 0.4 to 0.9 at 100 K.", "cautions": ["Some of these results are doubtful; see the notes after them."], "at_300_k_w_per_m_k": 1.16, "along_x_y_and_z_at_300_k_w_per_m_k": [1.13, 1.64, 0.697], "by_temperature_w_per_m_k": {"100 K": 0.395, "150 K": 0.624, "200 K": 0.83, "250 K": 1.01, "300 K": 1.16, "400 K": 1.37, "500 K": 1.52, "600 K": 1.61}, "notes_on_the_results": {"cautions": ["In this cell, halving or doubling the Gaussian changes the value at 100 K by 16%."]}}, "dielectric_response": {"method": "Perturbation theory in r²SCAN+rVV10 by our DFT code, on a shifted 2×2×2 mesh, with the ions' part from the harmonic modes at Γ. One soft mode can dominate that part in a cell.", "known_error": "These weren't checked against measurements, and defect levels in a quenched cell's gap can inflate them. In 16 cells the electronic constant was a median 7% above that of a method in VASP, and the static one 11%.", "electronic_dielectric_constant": 5.71, "static_dielectric_constant": 7.45, "mean_born_charges_e": {"B": 0.94, "C": -1.33, "H": -0.05, "N": -2.12}}, "notes_on_the_results": {"remarks": ["One melt gave no relaxation. The relaxation stalled."]}, "run_times": ["r²SCAN+rVV10 relaxation, perturbation theory with a field and Allen–Feldman sums in our DFT code (127 atoms): 598 s on 16 vCPUs (Intel Xeon)."]}